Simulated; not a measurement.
{"formula": "K(NH3)2S", "space_group": "C2/c", "property": "orbital make-up of the electronic states", "method": {"name": "r²SCAN+rVV10, with Löwdin's projections of the states", "program": "our DFT code", "known_error": "In our tests on 61 crystals, our DFT code and VASP agreed within 0.05 eV on a centre and 1 point on a share nine times in ten, but another choice of orbitals often changes a share by 10 to 60% of itself, and typically moves a centre by 0.1 eV, or by 0.3 for an early metal's d and 0.7 for a metal's p."}, "notes": ["Our DFT code projects the states on free atoms' orbitals, made orthogonal by Löwdin's method, and our own script averages over energy, so counts and shares are approximate.", "A shell's centre is the mean energy of the middle 80% of its filled states, over all its element's atoms, and its marks are the means around their 10% and 90% points. Its count includes its share of the bonds, so a formally empty shell has one too.", "What a shell has below the lowest energy that is counted, as in the 2s bands of N, O and F, is left out, so its count can be short.", "Energies are from the Fermi level, and states are counted down to −12 eV, or −17 for K 3p. A shell may have gaps between its marks, so its centre is a mean and needn't be a level. Weight in a distant band can pull a mark far out, and the centre too.", "Densities of states are of both spins, and are converged to about 5%, except beside narrow peaks and in dips. Those at the Fermi level are averaged over about 0.1 eV, so beside a steep edge they take in its tail.", "The empty d shell of K isn't projected on, though those of Ca, Sr and Ba are. So the other atoms' figures take in part of that weight, and can read up to about a fifth higher than they would beside one of those three.", "The rest of the states lies in shells that aren't named, such as most elements' outer s, or in no orbital, as between the atoms. Most metals' empty p shells aren't projected on, so their neighbours' counts and shares take in part of that weight."], "caution": "The crystal's structure or ground state is in some doubt; see the notes after the results.", "structure": {"cell": {"a": 6.12, "b": 18.551, "c": 4.947, "beta": 126.36}, "sites": [["K", "4e", 0, 0.0798, 0.25], ["N", "8f", 0.2124, 0.3215, 0.1791], ["H", "8f", 0.0565, 0.2862, 0.0908], ["H", "8f", 0.123, 0.3706, 0.0761], ["H", "8f", 0.2028, 0.1916, 0.9392], ["S", "4e", 0, 0.5153, 0.25]], "relaxed_in": "r²SCAN+rVV10", "starting_structure": "a calculated one from the Alexandria database"}, "values": {"filled_shells": {"K 3p": {"electrons_per_atom": 6.0, "centre_eV": -14.32, "lower_mark_eV": -14.5, "upper_mark_eV": -14.1}, "N 2p": {"electrons_per_atom": 4.3, "centre_eV": -7.03, "lower_mark_eV": -9.5, "upper_mark_eV": -3.9}, "H 1s": {"electrons_per_atom": 0.5, "centre_eV": -8.83, "lower_mark_eV": -9.7, "upper_mark_eV": -7.6}, "S 3p": {"electrons_per_atom": 4.7, "centre_eV": -2.32, "lower_mark_eV": -4.5, "upper_mark_eV": -0.9}}, "states_at_the_fermi_level_per_eV_per_atom": 0.0, "mean_states_per_eV_per_atom_in_ranges_from_the_fermi_level": {"−1.5 to 0 eV": 0.098, "−0.3 to 0 eV": 0.018, "0 to 0.3 eV": 0.017, "0 to 1.5 eV": 0.017}, "shares_at_the_fermi_level_percent": {"S 3p": 87, "N 2p": 1, "H 1s": 1, "the rest": 11}, "states_at_the_fermi_level_per_eV_per_atom_of_its_element": {"N 2p": 0.0, "H 1s": 0.0, "S 3p": 0.0}}, "ground_state": {"method": "r²SCAN+rVV10", "program": "our DFT code", "energy_above_hull_meV_per_atom": 53, "magnetic_order": "none"}, "notes_on_the_results": {"notes": ["Within 1.5 eV of the Fermi level the density of states, per eV and atom and averaged over about 0.1 eV, is highest (0.19) at −1.00 eV. It stays above half of that from −1.73 to −0.63 eV, which reaches beyond those 1.5 eV. Within 1.5 eV of the Fermi level it is lowest (0.000) at the Fermi level.", "The remaining notes are on the crystal's structure and ground state.", "The ground state's bands, in r²SCAN+rVV10, touch or overlap only slightly, and that functional can close a real gap."]}, "run_times": {"this_property": ["Our DFT code, r²SCAN+rVV10 single point with density of states (20 atoms, 8×8×8 k-mesh, 14×14×14 k-mesh for the density of states): 58 s on 16 vCPUs (Intel Xeon)."]}}